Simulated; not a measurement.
{"formula": "MoTe2", "space_group": "P2_1/m", "property": "one free layer's structure and bands, and the energy to peel it off the crystal", "method": {"name": "r²SCAN+rVV10", "program": "dft", "known_error": "In our tests its exfoliation energies lay within the wide scatter of measurements for three crystals and 35% under the one measurement for a fourth, and of gapless layers only graphene has been compared, whose work function it put 0.3 eV too low."}, "notes": ["The layer's values leave out spin–orbit coupling.", "The shortest contact between the crystal's layers is Te–Te.", "The layer was relaxed with about 14 Å of vacuum between its images, keeping its symmetry, and wasn't tested for distortions or unstable vibrations. Its cell is converged to about 0.3% by its stress, with any steps made between relaxations in fixed cells.", "The space group and the ground state are the bulk crystal's, as are the sizes of the errors in the later notes, though their warnings about the method hold for the layer too."], "caution": "Some of these results are doubtful; see the notes after them.", "structure": {"free_layer": {"layer_group_in_its_standard_setting": "p2_1/m11", "cell": {"a": 3.46, "b": 6.322, "gamma": 90.0}, "columns": ["element", "x", "y", "height_Å"], "atoms": [["Mo", 0.75, 0.1809, -0.093], ["Mo", 0.25, 0.8191, 0.093], ["Te", 0.25, 0.0797, -2.052], ["Te", 0.75, 0.5711, -1.476], ["Te", 0.25, 0.4289, 1.476], ["Te", 0.75, 0.9203, 2.052]], "relaxed_in": "r²SCAN+rVV10"}, "bulk_crystal": {"cell": {"a": 6.322, "b": 3.494, "c": 14.17, "beta": 92.65}, "sites": [["Mo", "2e", 0.1791, 0.25, 0.4929], ["Mo", "2e", 0.6807, 0.25, 0.0074], ["Te", "2e", 0.0838, 0.25, 0.1022], ["Te", "2e", 0.4078, 0.25, 0.8548], ["Te", "2e", 0.5615, 0.25, 0.3977], ["Te", "2e", 0.9356, 0.25, 0.6451]], "relaxed_in": "r²SCAN+rVV10", "starting_structure": "a calculated one from the Materials Project"}}, "values": {"exfoliation_energy_meV_per_Å2": 21.0, "exfoliation_energy_meV_per_atom": 77, "layer_band_gap_eV": 0.0, "layer_states_at_fermi_level_per_eV_per_atom": 0.17, "layer_band_overlap_eV": 0.18, "layer_work_function_eV": 4.7, "layer_magnetic_order": "none", "layer_thickness_between_outermost_nuclei_Å": 4.1, "layer_strain_when_freed_percent": {"least": -1.0, "greatest": 0.0}, "layer_spacing_in_the_crystal_Å": 7.08, "shortest_contact_between_layers_Å": 3.99}, "ground_state": {"method": "r²SCAN+rVV10", "program": "dft", "energy_above_hull_meV_per_atom": 15, "magnetic_order": "none"}, "notes_on_the_results": {"notes": ["The layer's bands overlap only slightly, and the method makes gaps too narrow, so the real layer may have one.", "The remaining notes are on the crystal's structure and ground state.", "The crystal lies 15 meV per atom above another structure of this formula, a measured one (COD 9009147) in space group P6_3/mmc."]}, "run_times": {"this_property": ["r²SCAN+rVV10 single point, 11 runs: from 24 s to 1.7 min (both of those: 12 atoms, 720 k-points) on 16 vCPUs, summing to 11 min.", "r²SCAN+rVV10 single point, 3 runs (6 atoms, 144 k-points, cell with vacuum): 20 to 44 s each on 4 vCPUs, summing to 93 s.", "r²SCAN+rVV10 relaxation in a fixed cell, 8 runs (6 atoms, 144 k-points, cell with vacuum): from 18 s to 50 s (both of those: 3 steps) on 16 vCPUs, summing to 4.1 min.", "r²SCAN+rVV10 single point with band energies, 3 runs (6 atoms, 144 k-points, cell with vacuum): from 9 s (bands at 43 k-points) to 15 s (bands at 24 k-points) on 16 vCPUs (AMD EPYC), summing to 38 s.", "Together these used 4.4 vCPU-hours."]}}